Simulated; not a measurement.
{"series": "Wet etching by H₂O₂, as an oxidant, with 2 further water molecules: M(OH)₂(H₂O)–AsH₂", "what_changes": "the element M", "about": "These values are gathered from the members' own records, and the series may have further members that aren't given here. A pair of members is compared in the methods that have both. The methods disagree on it if two put it in opposite orders, each by more than any stated margin, and it's otherwise too close to tell if one is within that margin. Signs are counted likewise. A percentage is null where the mean size is within the margin. Agreement between methods doesn't show that they're right.", "quantities": [{"quantity": "the free-energy barrier at 25 °C, in kJ/mol, as the largest rise from the separate reactants, their complex or an intermediate", "methods_and_checks": ["Each cluster is a free molecule, whose name gives the bond that breaks after a dash, or as atoms 1 and 2 of its SMILES, and one step's rate isn't a film's etch rate. The functionals' values are def2-TZVPD single points by PySCF 2.15.1, in SMD water unless another continuum is named, on B3LYP-D4's structures, which a learned potential proposed, and with B3LYP-D4's vibrations. Any CCSD(T) is Psi4 1.11's DLPNO, with MP2's correction to the basis limit and ωB97M-V's solvation. The separate reactants are the cluster alone, and the etchant with its waters, each at 1 mol/L but for water, which is pure. Every method's barrier is along the path whose top is the lowest found by ωB97M-V, though it may start from a minimum beside that path, and every method's highest free energy is on that same path, which needn't be the lowest by the other methods. These calculations missed their check against measurements. ωB97M-V's barriers are 13 kJ/mol (17%) off on average for molecules in water, and order 49 of 53 clearly different pairs rightly, but its differences are about as far off as the measured ones are large. Against films' etch rates it's 27 kJ/mol (30%) off for Si, Ge and their compounds, and 44 (54%) too low for metals' oxides. It orders only 24 of 35 clear pairs of films rightly, and wrongly makes nitride faster than silica in dilute HF, and Ge slower than Si in H₂O₂.", "A metal starts with at most four neighbours here, fewer than it has in many solids, and so may react far more easily than its film. Its levels include its uptake of water, which is taken to be fast, so they aren't like for like with a nonmetal's. It can take up only the case's own few waters, which it shares with any second metal, so it may still have too few.", "In our oxidations by peroxides, ωB97M-V is on average 14 kJ/mol (about 12% of the barrier) above CCSD(T) at 100 highest saddles whose O–O is over 1.7 Å, by up to 49, but on average level with it at 292 shorter ones. So a barrier with a long O–O is probably too high, and its choice between two mechanisms with unlike O–O lengths is unreliable.", "The products' complex is the lowest oxidised form that was found, which may lie further steps beyond the last saddle."], "members": [{"member": "Ga(OH)₂(H₂O)–AsH₂", "note": "Oxidation in several steps. Its record lists a doubt.", "ωB97M-V": 117.4, "PBE0-D3(BJ)": 88.2, "r²SCAN-D4": 60.2, "LC-ωPBE-D3(BJ)": 134.3, "ωB97M-V in C-PCM": 110.1}, {"member": "In(OH)₂(H₂O)–AsH₂", "note": "Oxidation in several steps.", "ωB97M-V": 125.4, "r²SCAN-D4": 73.4, "LC-ωPBE-D3(BJ)": 153.5, "ωB97M-V in C-PCM": 121.8}]}, {"quantity": "the path's highest free energy above the separate reactants at 25 °C, in kJ/mol", "methods_and_checks": ["Each cluster is a free molecule, whose name gives the bond that breaks after a dash, or as atoms 1 and 2 of its SMILES, and one step's rate isn't a film's etch rate. The functionals' values are def2-TZVPD single points by PySCF 2.15.1, in SMD water unless another continuum is named, on B3LYP-D4's structures, which a learned potential proposed, and with B3LYP-D4's vibrations. Any CCSD(T) is Psi4 1.11's DLPNO, with MP2's correction to the basis limit and ωB97M-V's solvation. The separate reactants are the cluster alone, and the etchant with its waters, each at 1 mol/L but for water, which is pure. Every method's barrier is along the path whose top is the lowest found by ωB97M-V, though it may start from a minimum beside that path, and every method's highest free energy is on that same path, which needn't be the lowest by the other methods. These calculations missed their check against measurements. ωB97M-V's barriers are 13 kJ/mol (17%) off on average for molecules in water, and order 49 of 53 clearly different pairs rightly, but its differences are about as far off as the measured ones are large. Against films' etch rates it's 27 kJ/mol (30%) off for Si, Ge and their compounds, and 44 (54%) too low for metals' oxides. It orders only 24 of 35 clear pairs of films rightly, and wrongly makes nitride faster than silica in dilute HF, and Ge slower than Si in H₂O₂.", "A metal starts with at most four neighbours here, fewer than it has in many solids, and so may react far more easily than its film. Its levels include its uptake of water, which is taken to be fast, so they aren't like for like with a nonmetal's. It can take up only the case's own few waters, which it shares with any second metal, so it may still have too few.", "In our oxidations by peroxides, ωB97M-V is on average 14 kJ/mol (about 12% of the barrier) above CCSD(T) at 100 highest saddles whose O–O is over 1.7 Å, by up to 49, but on average level with it at 292 shorter ones. So a barrier with a long O–O is probably too high, and its choice between two mechanisms with unlike O–O lengths is unreliable.", "The products' complex is the lowest oxidised form that was found, which may lie further steps beyond the last saddle."], "members": [{"member": "Ga(OH)₂(H₂O)–AsH₂", "ωB97M-V": 117.4, "PBE0-D3(BJ)": 86.5, "r²SCAN-D4": 53.1, "LC-ωPBE-D3(BJ)": 134.3, "ωB97M-V in C-PCM": 110.1}, {"member": "In(OH)₂(H₂O)–AsH₂", "ωB97M-V": 123.0, "r²SCAN-D4": 54.8, "LC-ωPBE-D3(BJ)": 152.2, "ωB97M-V in C-PCM": 109.8}]}, {"quantity": "the free energy of the whole reaction with the neutral reagent, between separate molecules with no explicit water at 25 °C, in kJ/mol", "methods_and_checks": ["Each cluster is a free molecule, whose name gives the bond that breaks after a dash, or as atoms 1 and 2 of its SMILES, and one step's rate isn't a film's etch rate. The functionals' values are def2-TZVPD single points by PySCF 2.15.1, in SMD water unless another continuum is named, on B3LYP-D4's structures, which a learned potential proposed, and with B3LYP-D4's vibrations. Any CCSD(T) is Psi4 1.11's DLPNO, with MP2's correction to the basis limit and ωB97M-V's solvation. The separate reactants are the cluster alone, and the etchant with its waters, each at 1 mol/L but for water, which is pure.", "Against eight measured equilibria, ωB97M-V's net reactions are 28 kJ/mol (109%) too favourable for the four in which HF replaces a borate's OH, and 6 (47%) off on average for the rest."], "members": [{"member": "Ga(OH)₂(H₂O)–AsH₂", "note": "The form of [OH][Ga]([OH])(<-[OH2])[O][AsH2] that is used has OH(As)(Ga) and OH(Ga) in place of the named form's O(As)(Ga) and OH₂(Ga), since none was found that is clearly lower by ωB97M-V.", "ωB97M-V": -310.3, "PBE0-D3(BJ)": -292.1, "r²SCAN-D4": -298.9, "LC-ωPBE-D3(BJ)": -309.0, "CCSD(T)": -316.4, "ωB97M-V in C-PCM": -293.4}, {"member": "In(OH)₂(H₂O)–AsH₂", "note": "The form of [OH][In]([OH])(<-[OH2])[O][AsH2] that is used has OH(As)(In) and OH(In) in place of the named form's O(As)(In) and OH₂(In), since none was found that is clearly lower by ωB97M-V.", "ωB97M-V": -264.9, "PBE0-D3(BJ)": -246.2, "r²SCAN-D4": -252.5, "LC-ωPBE-D3(BJ)": -268.7, "CCSD(T)": -273.3, "ωB97M-V in C-PCM": -247.3}], "agreement": {"margin": 4.0, "all methods": {"on_each_member's_sign": {"agree": 2, "disagree": 0}, "on_each_pair's_order": {"agree": 1, "disagree": 0}}, "PBE0-D3(BJ) against ωB97M-V": {"on_each_member's_sign": {"agree": 2, "disagree": 0}, "on_each_pair's_order": {"agree": 1, "disagree": 0}, "mean_difference": 18.4, "mean_absolute_difference_as_percent_of_the_mean_size": 6.4, "mean_absolute_difference_in_changes_between_members_as_percent_of_their_mean_size": 1.1}, "r²SCAN-D4 against ωB97M-V": {"on_each_member's_sign": {"agree": 2, "disagree": 0}, "on_each_pair's_order": {"agree": 1, "disagree": 0}, "mean_difference": 11.9, "mean_absolute_difference_as_percent_of_the_mean_size": 4.1, "mean_absolute_difference_in_changes_between_members_as_percent_of_their_mean_size": 2.2}, "LC-ωPBE-D3(BJ) against ωB97M-V": {"on_each_member's_sign": {"agree": 2, "disagree": 0}, "on_each_pair's_order": {"agree": 1, "disagree": 0}, "mean_difference": -1.25, "mean_absolute_difference_as_percent_of_the_mean_size": 0.9, "mean_absolute_difference_in_changes_between_members_as_percent_of_their_mean_size": 11.2}, "CCSD(T) against ωB97M-V": {"on_each_member's_sign": {"agree": 2, "disagree": 0}, "on_each_pair's_order": {"agree": 1, "disagree": 0}, "mean_difference": -7.25, "mean_absolute_difference_as_percent_of_the_mean_size": 2.5, "mean_absolute_difference_in_changes_between_members_as_percent_of_their_mean_size": 5.1}, "ωB97M-V in C-PCM against ωB97M-V": {"on_each_member's_sign": {"agree": 2, "disagree": 0}, "on_each_pair's_order": {"agree": 1, "disagree": 0}, "mean_difference": 17.2, "mean_absolute_difference_as_percent_of_the_mean_size": 6.0, "mean_absolute_difference_in_changes_between_members_as_percent_of_their_mean_size": 1.5}}}]}